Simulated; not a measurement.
{"formula": "Hg3NpSe2Cl6", "space_group": "C2/m", "property": "Mössbauer parameters", "of": {"nucleus": "237Np"}, "method": {"name": "r²SCAN", "program": "dft", "known_error": "In our tests its isomer shifts missed 6 measured ones by 6 mm/s on average, of a range of 92."}, "notes": ["The parameters are for atoms at rest. They are calculated with harder PAW data than usual. Velocities are for the γ ray of 59.54 keV. They are calculated without the U, on the structure and in the magnetic order that r²SCAN+U gave. The coupling is eQVzz, for the ground level's tabulated quadrupole moment Q of +3886 mb (Stone, IAEA, INDC(NDS)-0833, 2021).", "The isomer shift is against NpAl₂, from the density at the nucleus by a straight line that is fitted to the measured shifts of 6 sites. So few sites, of which only one is in a metal, make the known error itself unsure. The one of Np(VI) was missed by 16 mm/s when it was left out of the fit. We haven't compared this nucleus's calculated couplings with measured ones.", "Spin–orbit coupling is left out, which can move the gradients at and beside Hg and Np. In our tests it moved some heavy elements' by next to nothing, and Bi's in Bi₂Se₃ by over half.", "The gradients are those of the magnetic state, whose order, uneven filling of the orbitals or slight distortion can give a site a gradient or an asymmetry that the structure's symmetry forbids.", "The remaining notes are on the crystal's structure and ground state.", "The ground state's moments on neptunium are the spins alone, without the orbital moments that spin–orbit coupling brings. The real moments on neptunium, and their order, may be quite different, or they may vanish.", "r²SCAN+U can choose the wrong magnetic order, or give one to a crystal that really has none."], "caution": "The crystal's structure or ground state is in some doubt; see the notes after the results.", "structure": {"cell": {"a": 15.391, "b": 7.616, "c": 6.664, "beta": 114.43}, "sites": [["Hg", "2a", 0, 0, 0], ["Hg", "4e", 0.25, 0.25, 0], ["Np", "2d", 0, 0.5, 0.5], ["Se", "4i", 0.1806, 0, 0.1414], ["Cl", "4i", 0.408, 0, 0.0651], ["Cl", "8j", 0.1125, 0.2524, 0.4801]], "relaxed_in": "r²SCAN+U (U = 1 eV on Np)", "starting_structure": "a calculated one from the Alexandria database"}, "values": {"sites": {"Np": {"isomer_shift_mm_per_s": -5, "quadrupole_coupling_mm_per_s": null}}}, "ground_state": {"method": "r²SCAN+U", "program": "dft", "energy_above_hull_meV_per_atom": 45, "magnetic_order": "ferromagnetic", "kind_of_order_is_decided_in_this_method": false}, "notes_on_the_results": {"notes": ["At Np the calculation gives a quadrupole coupling eQVzz of −21.19 mm/s, from Vzz = −10.8 along b and η = 0.60, with Vzz in 10²¹ V/m².", "No quadrupole coupling is given as a value, since the f shell may be partly filled, and this calculation can't be relied on for which of its orbitals are filled.", "No hyperfine field is given, since at Np it usually comes mostly from the 5f electrons' orbital moment, which needs spin–orbit coupling.", "The remaining notes are on the crystal's structure and ground state.", "The magnetic order is undecided, since the lowest states are too close to rank with confidence.", "The gap depends on the order: in r²SCAN+U and on the same k-points, another state, with opposed spins and no net moment, has a gap that is 0.05 eV wider.", "The electrons with a U may settle in several states, and this is the lowest that a search found in this cell."]}, "run_times": {"this_property": ["r²SCAN single point (12 atoms, 30 k-points, spin-polarised): 83 s on 4 vCPUs (Intel Xeon).", "r²SCAN single point (12 atoms, 120 k-points, spin-polarised): 83 s on 16 vCPUs (Intel Xeon).", "r²SCAN single point with electric field gradients (12 atoms, 120 k-points, spin-polarised, 800 eV cutoff): 2.0 min on 16 vCPUs (Intel Xeon).", "Together these used 59 vCPU-minutes."]}}